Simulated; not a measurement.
{"formula": "La6PdAl2", "space_group": "P-62m", "property": "plasma frequency and Fermi velocity", "method": {"name": "r²SCAN", "program": "The DFT code and BoltzTraP2 26.3.1", "known_error": "In our tests on 28 metals, its plasma frequencies missed the measured ones by 13% in the median and were mostly too high, most of all in the magnets Fe and FeSn, at 1.7 and 2.6 times the measured."}, "notes": ["BoltzTraP2 interpolated the bands from 1260 irreducible k-points. The sums over the Fermi surface are at 300 K, without spin–orbit coupling, averaged over magnetic domains. The plasma frequency is Drude's, unscreened. All electrons are taken to have one mean free path λ, which isn't calculated. Correlations that make electrons heavier are left out.", "These are the figures of the magnetic order that is given, and can change much with that order."], "caution": "The crystal's structure or ground state is in some doubt; see the notes after the results.", "structure": {"cell": {"a": 8.984, "c": 3.928}, "sites": [["La", "3f", 0.4062, 0, 0], ["La", "3g", 0.7473, 0, 0.5], ["Pd", "1a", 0, 0, 0], ["Al", "2d", "1/3", "2/3", 0.5]], "relaxed_in": "r²SCAN", "starting_structure": "a calculated one from the Alexandria database"}, "values": {"plasma_frequency_eV": 2.05, "rms_fermi_velocity_1e5_m_per_s": 2.09, "resistivity_times_mean_free_path_1e-16_ohm_m2": 27.0, "lowest_plasma_frequency_eV": 1.4, "highest_plasma_frequency_eV": 2.94, "resistivity_times_mean_free_path_along_best_axis_1e-16_ohm_m2": 14.2, "resistivity_times_mean_free_path_along_worst_axis_1e-16_ohm_m2": 49.4}, "ground_state": {"method": "r²SCAN", "program": "dft", "energy_above_hull_meV_per_atom": 57, "magnetic_order": "antiferromagnetic", "kind_of_order_is_decided_in_this_method": false}, "notes_on_the_results": {"notes": ["The plasma frequency is 1.40 eV in the ab plane and 2.94 along c, with a root mean square of 2.05. On their own k-mesh, these sums have 1.12 states per eV and atom at the Fermi level.", "The resistivity times λ is 49.4 × 10⁻¹⁶ Ω m² in the ab plane and 14.2 along c, with a harmonic mean of 27.0.", "The remaining notes are on the crystal's structure and ground state.", "The magnetic order is undecided, since the lowest states are too close to rank with confidence. Only some starts reach its moments, and DFT often gives such a metal moments that the real one lacks, so this one's may not be real.", "In its magnetic order, a distortion shifts atoms by up to 0.02 Å, which is averaged out in the structure that is given."]}, "run_times": {"this_property": ["r²SCAN single point with band energies, 11 runs (18 atoms, 234 k-points, spin-polarised): from 2.0 min (bands at 40 k-points) to 6.2 min (bands at 320 k-points) on 16 vCPUs (AMD EPYC), summing to 50 min.", "BoltzTraP2, band interpolation and Boltzmann transport, 5 runs (18 atoms, 32 bands): from 5 s (40 irreducible k-points) to 15 s (1,260 irreducible k-points) on 4 vCPUs (AMD EPYC), summing to 36 s.", "Together these used 13 vCPU-hours."]}}